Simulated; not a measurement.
{"formula": "Rb2Np3ZrO12", "space_group": "R-3m", "property": "relaxed structure and formation energy", "method": {"name": "r²SCAN+U (U = 1 eV on Np)", "program": "dft", "known_error": "On 18 oxides and halides of Np and Pu in our tests, each left out of the fit of its elements' energies, it missed measured formation enthalpies by 0.04 eV per atom on average, but, partly against estimated enthalpies, it put some halides 0.05 to 0.27 too low."}, "notes": ["A learned potential took the relaxation's first steps, and DFT finished it. No distortion of lower symmetry was looked for, except any that an order of spins or orbitals brings, so the crystal may be unstable against one.", "The values with spin–orbit coupling rest on a further run, with no atom moved and the spins started along c. All the others leave it out.", "The hull is built from a list of measured and predicted phases of these elements, in the same method. Most of those were relaxed by a learned potential and then loosely by DFT, which in a few left the potential's cell as it was.", "The energies of the metals with a U, and of O₂, F₂ and Cl₂, each have a shift that is fitted to measured formation enthalpies.", "A label such as O1 counts that element's sites, in the structure's order.", "The formation energy is relative to bcc Rb, Np's fitted energy, ω-Zr (not its usual form) and O₂'s fitted energy.", "Our list of phases has no other structure of this formula, so none was compared.", "The moments on neptunium are the spins alone, without the orbital moment, which opposes the spin and is usually as large or larger. The real moments on neptunium, and their order, may be quite different, or they may vanish.", "Neptunium has no stable isotope, so this crystal is radioactive.", "Its gap is called direct or indirect in the zone of the magnetic cell, which is twice as large as the crystal's primitive cell and folds its bands.", "The formation energy isn't corrected for spin–orbit coupling.", "In our tests on NpO₂ and PuO₂, the gap in r²SCAN+U was 0.9 to 1.4 eV too narrow (against the measured gaps in McCleskey et al., J. Appl. Phys. 113, 013515, 2013).", "With spin–orbit coupling a gap in r²SCAN+U is usually too narrow, so it needn't be nearer the real one than the gap without.", "r²SCAN+U can choose the wrong magnetic order, or give one to a crystal that really has none."], "caution": "Some of these results are doubtful; see the notes after them.", "values": {"formation_energy_eV_per_atom": -2.94, "energy_above_hull_meV_per_atom": 44, "band_gap_eV": 2.36, "gap_is_direct": true, "least_direct_gap_eV": 2.36, "density_g_per_cm3": 5.92, "volume_Å3_per_atom": 18.14, "magnetic_order": "antiferromagnetic", "kind_of_order_is_decided_in_this_method": false, "net_moment_μB_per_formula_unit": 0.0, "band_gap_with_spin_orbit_eV": 1.85, "dimensions_of_bonding": 3, "is_polar": false, "nearest_neighbours_Å": {"Np–O": 1.98, "Zr–O": 2.09, "Rb–O": 3.37}, "neighbours": {"Rb": "18 O (6 at 3.37 and 12 at 3.80 to 3.98 Å)", "Np": "6 O (2 at 1.98 and 4 at 2.10 Å) [NpO₆ octahedron]", "Zr": "6 O at 2.09 Å [ZrO₆ octahedron]", "O1": "2 Np at 2.10 Å (138° apart) and 3 Rb (1 at 3.37, 1 at 3.80 and 1 at 3.92 Å)", "O2": "1 Np at 1.98 Å, 1 Zr at 2.09 Å and 1 Rb at 3.37 Å"}, "shortest_distances_of_other_pairs_Å": {"Np–Zr": 3.81, "Np–Np": 3.92}, "lowest_mixture_of_other_formulas": [{"formula": "Rb2Np2O7", "space_group": "Imma", "share_of_atoms": 0.611, "formation_energy_eV_per_atom": -2.801, "structure_is_by_analogy": true}, {"formula": "NpO3", "space_group": "I4/mcm", "share_of_atoms": 0.222, "formation_energy_eV_per_atom": -2.846, "structure_is_by_analogy": true}, {"formula": "ZrO2", "space_group": "P2_1/c", "share_of_atoms": 0.167, "formation_energy_eV_per_atom": -3.841, "structure_is_from": "the Materials Project"}], "energy_above_that_mixture_meV_per_atom": 44}, "structure": {"cell": {"a": 7.84, "c": 18.407}, "sites": [["Rb", "6c", 0, 0, 0.3733], ["Np", "9d", 0.5, 0, 0.5], ["Zr", "3a", 0, 0, 0], ["O", "18h", 0.1283, 0.8717, 0.1901], ["O", "18h", 0.1278, 0.8722, 0.9371]], "relaxed_in": "r²SCAN+U (U = 1 eV on Np)", "before_relaxation": {"source": "a calculated one from the Alexandria database", "space_group": "R-3m", "cell": {"a": 7.892, "c": 18.64}, "sites": [["Rb", "6c", 0, 0, 0.374], ["Np", "9d", 0.5, 0, 0.5], ["Zr", "3a", 0, 0, 0], ["O", "18h", 0.1282, 0.8718, 0.1891], ["O", "18h", 0.1286, 0.8714, 0.937]]}}, "notes_on_the_results": {"notes": ["Through its 6 O, Np shares corners with 4 Np (Np–O–Np 138°) and 2 Zr. Through its 6 O, Zr shares corners with 6 Np. That count leaves out Rb.", "The magnetic order is undecided, since the lowest states are too close to rank with confidence.", "Occupations of the f shells' natural orbitals, out of 1 for each spin, with U = 1 eV on Np: Np, majority 1.00, 0.43, 0.33, 0.32, 0.15, 0.14, 0.12 and minority 0.32, 0.23 × 2, 0.14, 0.13, 0.11, 0.00. These 5f orbitals are found without spin–orbit coupling, which would mix them, so the real states are combinations of them.", "The electrons with a U may settle in several states, and this is the lowest that a search found in this cell.", "Its band edges weren't searched for again with spin–orbit coupling, so its gap with that may be too wide."]}, "run_times": {"relaxation_and_ground_state": ["The learned potential PET-OMat, first guess at the structure, which DFT may not use (18 atoms): 11 s on 4 vCPUs (Intel Xeon).", "r²SCAN+U single point, 7 runs (18 atoms): from 22 s (3×3×3 k-mesh, light settings) to 82 s (3×3×3 k-mesh, spin-polarised) on 4 vCPUs (Intel Xeon), summing to 5.8 min.", "r²SCAN+U single point, 11 runs (spin-polarised): from 12 s (18 atoms, 3×3×3 k-mesh) to 1.9 min (36 atoms, 32 k-points, light settings) on 16 vCPUs, summing to 8.4 min.", "r²SCAN+U search for the lowest filling of the orbitals, 2 runs (spin-polarised, light settings): 83 s (36 atoms, 4 k-points) and 3.2 min (18 atoms, 2×2×2 k-mesh) on 4 vCPUs (Intel Xeon).", "r²SCAN+U relaxation (18 atoms, 3×3×3 k-mesh, spin-polarised, 6 steps): 64 s on 16 vCPUs (Intel Xeon).", "r²SCAN+U single point with band energies, 4 runs (36 atoms, spin-polarised): from 43 s (64 k-points, bands at 11 k-points) to 3.0 min (64 k-points, bands at 55 k-points) on 16 vCPUs, summing to 7.5 min.", "r²SCAN+U+SOC single point with band energies (36 atoms, 16 k-points, bands at 9 k-points): 19 min on 16 vCPUs (Intel Xeon).", "Together these used 10 vCPU-hours."]}}